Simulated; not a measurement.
{"formula": "Ba2Ag3P4", "space_group": "Ibam", "property": "relaxed structure and formation energy", "method": {"name": "r²SCAN", "program": "dft", "known_error": "On compounds other than oxides and halides in our tests, it missed measured formation enthalpies by 0.06 eV per atom and volumes by 1.6% on average. Its competing phases and elements may have used any of our builds. Put on one zero, their energies agreed within 0.13 meV per atom in nine of ten, but about one magnetic run in fifty ended in another state."}, "notes": ["A learned potential took the relaxation's first steps, and DFT finished it. No distortion of lower symmetry was looked for, except any that an order of spins or orbitals brings, so the crystal may be unstable against one.", "The hull is built from a list of measured and predicted phases of these elements, in the same method. Most of those were relaxed by a learned potential and then loosely by DFT, which in a few left the potential's cell as it was.", "In our tests the cohesive energies of 22 transition metals missed by 0.4 eV per atom on average, and a compound carries its elements' errors in proportion.", "The states at the Fermi level are averaged over about 0.1 eV.", "A label such as Ag1 counts that element's sites, in the structure's order.", "The formation energy is relative to bcc Ba, fcc Ag and black P (measured enthalpies usually start from red P or else from white P, which lies higher).", "Our list of phases has no other structure of this formula, so none was compared."], "structure": {"cell": {"a": 9.874, "b": 12.988, "c": 6.45}, "sites": [["Ba", "8j", 0.2038, 0.3897, 0], ["Ag", "4a", 0, 0, 0.25], ["Ag", "8g", 0, 0.2251, 0.25], ["P", "8j", 0.1321, 0.6455, 0], ["P", "8j", 0.1487, 0.1219, 0]], "relaxed_in": "r²SCAN", "before_relaxation": {"source": "a guess, made by putting other elements into another crystal's structure, and relaxing or resizing it with learned potentials", "space_group": "Ibam", "cell": {"a": 9.894, "b": 12.934, "c": 6.426}, "sites": [["Ba", "8j", 0.2058, 0.3888, 0], ["Ag", "4a", 0, 0, 0.25], ["Ag", "8g", 0, 0.2256, 0.25], ["P", "8j", 0.1294, 0.6425, 0], ["P", "8j", 0.1528, 0.1222, 0]]}}, "values": {"formation_energy_eV_per_atom": -0.641, "energy_above_hull_meV_per_atom": 27, "cohesive_energy_eV_per_atom": 3.55, "band_gap_eV": 0.0, "states_at_fermi_level_per_eV_per_atom": 0.26, "unenhanced_sommerfeld_coefficient_mJ_per_K2_per_mol_of_atoms": 0.61, "density_g_per_cm3": 5.8, "volume_Å3_per_atom": 22.98, "magnetic_order": "none", "dimensions_of_bonding": 3, "is_polar": false, "nearest_neighbours_Å": {"P–P": 2.19, "Ag–P": 2.56, "Ba–P": 3.33}, "neighbours": {"Ba": "9 P at 3.33 to 3.56 Å and 2 Ag at 3.35 Å", "Ag1": "4 P at 2.69 Å and 4 Ag (2 at 2.92 and 2 at 3.23 Å) [AgP₄ tetrahedron, angles 106 to 114°]", "Ag2": "4 P (2 at 2.56 and 2 at 2.67 Å) and 1 Ag at 2.92 Å [AgP₄ tetrahedron, angles 102 to 117°]", "P1": "1 P at 2.19 Å, 2 Ag at 2.67 Å and 5 Ba at 3.33 to 3.56 Å", "P2": "1 P at 2.19 Å, 4 Ag (2 at 2.56 and 2 at 2.69 Å) and 4 Ba (1 at 3.35, 1 at 3.52 and 2 at 3.54 Å)"}, "lowest_mixture_of_other_formulas": [{"formula": "BaP2", "space_group": "P2_1/c", "share_of_atoms": 0.667, "formation_energy_eV_per_atom": -1.002, "structure_is_from": "the Materials Project"}, {"formula": "Ag", "share_of_atoms": 0.333}], "energy_above_that_mixture_meV_per_atom": 27}, "notes_on_the_results": {"notes": ["Through its 9 P, Ba shares faces with 4 Ba and 2 Ag, edges with 7 Ba and 4 Ag, and corners with 2 Ba and 12 Ag. Through its 4 P, Ag1 shares edges with 4 Ba and 4 Ag, and corners with 8 Ba and 4 Ag (Ag–P–Ag 112°). Through its 4 P, Ag2 shares faces with 2 Ba, edges with 2 Ba and 3 Ag, and corners with 8 Ba and 2 Ag (Ag–P–Ag 112°).", "The relaxed crystal is itself among the listed phases, one built by analogy with a form of Ba₂Cu₃P₄.", "No lower state came from starting with parallel spins.", "Its electrons could fill whole bands, but these overlap the next by at least 1.01 eV."]}, "run_times": {"relaxation_and_ground_state": ["The learned potential PET-MAD, first guess at the structure, which DFT may not use (18 atoms): 11 s on 4 vCPUs (AMD EPYC).", "r²SCAN single point, 2 runs (18 atoms): 17 s (24 k-points, spin-polarised) and 20 s (96 k-points, light settings) on 4 vCPUs (AMD EPYC).", "r²SCAN single point, 3 runs (18 atoms): from 10 s to 13 s (both of those: 96 k-points, spin-polarised, light settings) on 16 vCPUs (AMD EPYC), summing to 35 s.", "r²SCAN relaxation (18 atoms, 96 k-points, 5 steps): 17 s on 16 vCPUs (AMD EPYC).", "r²SCAN single point with band energies (18 atoms, 135 k-points, bands at 102 k-points): 22 s on 16 vCPUs (AMD EPYC).", "Together these used 23 vCPU-minutes."]}}